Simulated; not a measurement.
{"formula": "Ca4NH5", "space_group": "Immm", "property": "refractive index and optical absorption", "method": {"name": "r²SCAN by independent particles, moved to HSE06's gap, without excitons, local fields, phonons or spin–orbit coupling", "program": "dft", "known_error": "In our tests on 54 crystals with direct gaps over 1.2 eV, it missed the refractive index measured below the gap by 3% on average, while Abbe numbers were about a quarter too high, and absorption near the edge was often only half the measured."}, "notes": ["The onsets share the error of HSE06's gap. In our tests on 150 semiconductors to which it gave 1 to 4 eV, HSE06 missed the measured gap by 0.3 eV on average, and was up to about 1 eV too narrow in ionic ones.", "The remaining notes are on the crystal's structure and ground state.", "The gap in r²SCAN is typically 20 to 30% too narrow, by our tests."], "values": {"refractive_index_at_long_wavelengths": 1.95, "electronic_permittivity": 3.8, "refractive_index_at_589_nm": 2.05, "refractive_index_at_589_nm_by_polarisation": {"along a": 2.07, "along b": 2.02, "along c": 2.05}, "birefringence_at_long_wavelengths": 0.028, "birefringence_at_589_nm": 0.045, "abbe_number": null, "onset_of_direct_absorption_at_1_per_μm_eV": 3.06, "onset_above_band_gap_eV": 0.61, "onset_of_direct_absorption_at_10_per_μm_eV": 3.57, "direct_absorption_at_589_nm_per_μm": 0, "efficiency_of_an_ideal_solar_cell_0.5_μm_thick_by_direct_absorption_percent": 4.6}, "structure": {"cell": {"a": 3.588, "b": 6.529, "c": 12.838}, "sites": [["Ca", "4g", 0, 0.2583, 0], ["Ca", "4i", 0, 0, 0.3065], ["N", "2c", 0.5, 0.5, 0], ["H", "2b", 0, 0.5, 0.5], ["H", "8l", 0, 0.2703, 0.1774]], "relaxed_in": "r²SCAN", "starting_structure": "a calculated one from the Alexandria database"}, "ground_state": {"method": "r²SCAN", "program": "dft", "energy_above_hull_meV_per_atom": 52, "magnetic_order": "none"}, "notes_on_the_results": {"notes": ["Every transition is moved up by 0.68 eV, which makes the least direct gap 2.49 eV, as in HSE06. The band gap in HSE06 is 2.45 eV, and without phonons nothing is absorbed between the two.", "The transition across r²SCAN's least direct gap, at Γ, is forbidden or nearly so: its Kane energy 2|p|²/m is under 0.01 eV. The first transition at that point whose mean Kane energy is 1 eV or more lies 2.66 eV higher.", "Direct absorption that is under 1 per μm, but can still matter in a thick piece, begins at the least direct gap of 2.49 eV.", "Some polarisation reaches 1 per μm at 3.03 eV, and at 3.11 eV all of them do, a spread of 0.08 eV. By axis, it is first reached at 3.05 eV along a, 3.11 eV along b and 3.03 eV along c.", "Up to 9 eV, the mean ε₂, smoothed by 0.1 eV, has peaks of 2.3 at 3.7 eV, 4.8 at 5.4 eV and 4.7 at 6.8 eV.", "The mean index rises by 0.0937 from 656 to 486 nm, for an Abbe number of 11.2, which doesn't count, since the crystal absorbs at or near those wavelengths.", "Sunlight (AM1.5G) offers 6.8 mA/cm² above the band gap of 2.45 eV, of which a film 500 nm thick on a mirror, with no reflection at its front, absorbs 2.4. With only the radiative loss of a perfect absorber with that gap, a film's efficiency would be 4.6%."]}, "run_times": {"this_property": ["HSE06 single point with band energies (10 atoms, 80 k-points, bands at 3 k-points): 12 s on 16 vCPUs (Intel Xeon).", "r²SCAN single point with independent-particle optics (10 atoms, 128 k-points, 78 bands, k·p interpolation between the k-points): 59 s on 4 vCPUs (Intel Xeon).", "r²SCAN single point with independent-particle optics (10 atoms, 128 k-points, 1 k-point for the optics, 36 empty bands): 17 s on 4 vCPUs (Intel Xeon).", "Together these used 8.3 vCPU-minutes."]}}